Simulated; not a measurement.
{"formula": "Ba2Pt3AuSb4", "space_group": "P-4m2", "property": "Mössbauer parameters", "of": {"nucleus": "121Sb"}, "method": {"name": "r²SCAN+rVV10", "program": "dft", "known_error": "In our tests its isomer shifts missed 16 measured ones by 0.5 mm/s on average, and its quadrupole couplings missed 83 measured ones of various elements, three of them Sb's, by 10% in the median."}, "notes": ["The parameters are for atoms at rest. Velocities are for the γ ray of 37.13 keV. The coupling is eQVzz, for the ground level's tabulated quadrupole moment Q of −543 mb (Stone, IAEA, INDC(NDS)-0833, 2021). A site's number counts its element's sites in the structure's order.", "The isomer shift is against InSb, from the density at the nucleus by a straight line that is fitted to the measured shifts of 16 sites. In our tests that line put InSb itself at +0.47 mm/s, and not at zero. How well it ranks similar crystals hasn't been tested.", "Spin–orbit coupling is left out, which can move the gradients at and beside Pt, Au and Sb. In our tests it moved some heavy elements' by next to nothing, and Bi's in Bi₂Se₃ by over half."], "structure": {"cell": {"a": 4.795, "c": 10.625}, "sites": [["Ba", "2g", 0, 0.5, 0.2449], ["Pt", "1a", 0, 0, 0], ["Pt", "2g", 0, 0.5, 0.6166], ["Au", "1b", 0.5, 0.5, 0], ["Sb", "1c", 0.5, 0.5, 0.5], ["Sb", "1d", 0, 0, 0.5], ["Sb", "2g", 0, 0.5, 0.869]], "relaxed_in": "r²SCAN+rVV10", "starting_structure": "a calculated one from the Alexandria database"}, "values": {"sites": {"Sb1": {"isomer_shift_mm_per_s": -0.31, "quadrupole_coupling_mm_per_s": 7.23, "Vzz_1e21_V_per_m2": -16.5, "asymmetry": 0, "Vzz_axis": "along c"}, "Sb2": {"isomer_shift_mm_per_s": -0.35, "quadrupole_coupling_mm_per_s": 7.05, "Vzz_1e21_V_per_m2": -16.1, "asymmetry": 0, "Vzz_axis": "along c"}, "Sb3": {"isomer_shift_mm_per_s": 0.79, "quadrupole_coupling_mm_per_s": 0.95, "Vzz_1e21_V_per_m2": -2.17, "asymmetry": 0.21, "Vzz_axis": "at right angles to c"}}, "mean_isomer_shift_mm_per_s": 0.23}, "ground_state": {"method": "r²SCAN+rVV10", "program": "dft", "energy_above_hull_meV_per_atom": 18, "magnetic_order": "none"}, "notes_on_the_results": {"notes": ["By Löwdin's projections, Sb1's valence shell holds 1.63 s and 3.31 p electrons, of which the p orbital along the axis of Vzz holds 1.22 electrons, and the two across it 1.04 each on average; Sb2's valence shell holds 1.63 s and 3.31 p electrons, of which the p orbital along the axis of Vzz holds 1.22 electrons, and the two across it 1.04 each on average; Sb3's valence shell holds 1.59 s and 3.53 p electrons, of which the p orbital along the axis of Vzz holds 1.17 electrons, and the two across it 1.18 each on average. These counts move charge from anions to cations, so they compare only between sites with like neighbours, and to about 0.03 electron. In our tests an imbalance of under 0.2 electron followed the gradient poorly. In a few test crystals an s electron was worth about −19 mm/s of shift, and a p electron +1."]}, "run_times": {"this_property": ["r²SCAN+rVV10 single point with electric field gradients, 2 runs (10 atoms): 23 s (768 k-points) and 32 s (1,620 k-points) on 16 vCPUs (AMD EPYC).", "r²SCAN+rVV10 single point (10 atoms, 384 k-points): 73 s on 4 vCPUs (Intel Xeon).", "Together these used 20 vCPU-minutes."]}}